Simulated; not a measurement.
{"formula": "CaBiO3", "space_group": "R3", "property": "Pockels effect", "method": {"name": "r²SCAN perturbation theory for χ⁽²⁾, the Raman tensors, the Born charges and the vibrations at Γ, in a clamped cell at 0 K and at low optical frequency", "program": "The DFT code, with our own scripts for combining those by Veithen, Gonze and Ghosez's formula", "known_error": "In our tests on ten bulk crystals with gaps over 1.5 eV in r²SCAN, a main entry was typically 16% from the measured one and 0.6 to 1.3 times it, but three or four times off against films of AlN and GaN, and other entries were rougher."}, "notes": ["r is in Voigt's notation, with x along a and z along c. Symmetry gives the entries that aren't listed, and all change sign in the inverted crystal.", "Each largest value is over all polarisations of the light and directions of the field. The field's sense, which isn't given, is the one that makes r positive, and its parts' signs follow that.", "A field E changes the refractive index n by −n³rE/2.", "Where a cation has a lone pair, as Pb, Bi and Sn can, r²SCAN can greatly overstate the polar distortion, as it did in PbTiO₃ and Sn₂P₂S₆.", "The tests that give the known error had no compound of Bi.", "The values leave out spin–orbit coupling.", "The remaining notes are on the crystal's structure and ground state.", "The gap in r²SCAN is typically 20 to 30% too narrow, by our tests."], "caution": "The crystal's structure or ground state is in some doubt; see the notes after the results.", "values": {"largest_r_pm_per_V": 4.63, "largest_n3r_pm_per_V": 41.9, "largest_n3r_over_the_permittivity_along_the_field_pm_per_V": 2.9, "of_the_largest_r": {"light_polarised": "at θ = 30° from z and φ = 38° from x", "field": "at θ = 46° from z and φ = −79° from x", "electrons_part_pm_per_V": 1.11, "ions_part_pm_per_V": 3.52, "clamped_permittivity_along_the_field": 19.7, "vibrations_that_give_most": [{"frequency_cm-1": 115, "part_pm_per_V": 1.74, "kinetic_energy": "69% on Bi, 21% on O and 10% on Ca"}, {"frequency_cm-1": 102, "part_pm_per_V": 0.69, "kinetic_energy": "95% on Bi"}, {"frequency_cm-1": 241, "part_pm_per_V": 0.64, "kinetic_energy": "54% on Ca and 42% on O"}]}, "of_the_largest_n3r": {"light_polarised": "at θ = 42° from z and φ = 38° from x", "field": "at θ = 61° from z and φ = −79° from x", "refractive_index": 2.105, "r_pm_per_V": 4.49, "electrons_part_pm_per_V": 0.58, "ions_part_pm_per_V": 3.91, "vibrations_that_give_most": [{"frequency_cm-1": 115, "part_pm_per_V": 2.43, "kinetic_energy": "69% on Bi, 21% on O and 10% on Ca"}, {"frequency_cm-1": 241, "part_pm_per_V": 0.99, "kinetic_energy": "54% on Ca and 42% on O"}]}, "of_the_largest_n3r_over_the_permittivity": {"light_polarised": "along c", "field": "along c", "refractive_index": 2.009, "r_pm_per_V": 4.45, "electrons_part_pm_per_V": 2.16, "ions_part_pm_per_V": 2.29, "clamped_permittivity_along_the_field": 12.4, "vibrations_that_give_most": [{"frequency_cm-1": 102, "part_pm_per_V": 1.18, "kinetic_energy": "95% on Bi"}, {"frequency_cm-1": 495, "part_pm_per_V": 0.78, "kinetic_energy": "97% on O"}]}, "r_pm_per_V": {"r33": 4.45, "r41": 3.34, "r51": -1.68, "r13": -0.53, "r11": 0.44, "r22": 0.03}, "electrons_parts_pm_per_V": {"r33": 2.16, "r41": 0.0, "r51": 0.33, "r13": 0.26, "r11": 0.33, "r22": -2.06}, "ions_parts_pm_per_V": {"r33": 2.29, "r41": 3.34, "r51": -2.01, "r13": -0.79, "r11": 0.11, "r22": 2.09}, "refractive_indices_for_light_polarised": {"across c": 2.241, "along c": 2.009}}, "structure": {"cell": {"a": 5.853, "c": 15.031}, "sites": [["Ca", "3a", 0, 0, 0], ["Ca", "3a", 0, 0, 0.2766], ["Bi", "3a", 0, 0, 0.4905], ["Bi", "3a", 0, 0, 0.78], ["O", "9b", 0.0572, 0.7138, 0.5566], ["O", "9b", 0.0695, 0.3779, 0.0656]], "relaxed_in": "r²SCAN", "starting_structure": "a calculated one from the Open Quantum Materials Database"}, "ground_state": {"method": "r²SCAN", "program": "dft", "energy_above_hull_meV_per_atom": 12, "magnetic_order": "none"}, "notes_on_the_results": {"notes": ["The electrons' response keeps r²SCAN's own gap, which is about 2.0 eV on its k-mesh, though a mesh can miss the band edges. The cell is clamped, as above its acoustic resonances, so the part that a piezoelectric strain adds is left out.", "The remaining notes are on the crystal's structure and ground state.", "Another structure of this formula, one from OQMD in space group R3 too but with its atoms arranged differently, lies 12 meV per atom below the crystal."]}, "run_times": {"this_property": ["r²SCAN DFPT Raman tensors and χ⁽²⁾ with their ground state (10 atoms, 4×4×4 k-mesh, further k-points of its own for the field's response): 29 s on 16 vCPUs (AMD EPYC).", "r²SCAN DFPT Γ-point phonons, permittivity and Born charges with their ground state (10 atoms, 100 k-points, further k-points of its own for the field's response): 25 s on 16 vCPUs (AMD EPYC).", "Together these used 14 vCPU-minutes."]}}